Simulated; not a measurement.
{"formula": "LiPd2Au5", "space_group": "I4/mmm", "property": "Mössbauer parameters", "of": {"nucleus": "197Au"}, "method": {"name": "r²SCAN", "program": "dft", "known_error": "Those of linear gold(I) were 11 to 38% too small, and those of square-planar gold(III) up to 1.9 mm/s off, most of all where the measured one is near zero."}, "notes": ["Spin–orbit coupling is left out, which can move the gradients at and beside Au. In our tests it moved some heavy elements' by next to nothing, and Bi's in Bi₂Se₃ by over half."], "values": {"sites": {"Au1": {"isomer_shift_mm_per_s": null, "quadrupole_splitting_mm_per_s": 0.92, "Vzz_1e21_V_per_m2": 8.71, "asymmetry": 0, "Vzz_axis": "along c (towards a neighbouring Li)"}, "Au2": {"isomer_shift_mm_per_s": null, "quadrupole_splitting_mm_per_s": 1.99, "Vzz_1e21_V_per_m2": 18.7, "asymmetry": 0.11, "Vzz_axis": "towards a neighbouring Li"}}}, "structure": {"cell": {"a": 6.63, "c": 5.98}, "sites": [["Li", "2a", 0, 0, 0], ["Pd", "4c", 0, 0.5, 0], ["Au", "2b", 0, 0, 0.5], ["Au", "8f", 0.25, 0.25, 0.25]], "relaxed_in": "r²SCAN", "starting_structure": "a calculated one from the Alexandria database"}, "ground_state": {"method": "r²SCAN", "program": "dft", "energy_above_hull_meV_per_atom": 25, "magnetic_order": "none"}, "notes_on_the_results": {"notes": ["The parameters are for atoms at rest. Velocities are for the γ ray of 77.3 keV. The splitting has the sign of eQVzz, for the ground level's tabulated quadrupole moment Q of +547 mb (Stone, IAEA, INDC(NDS)-0833, 2021). A site's number counts its element's sites in the structure's order.", "At Au1 the isomer shift comes out as +0.33 mm/s.", "At Au2 the isomer shift comes out as +1.11 mm/s.", "By Löwdin's projections in the DFT code, Au1's d orbitals hold 9.74 electrons, and dxy + dx²−y² − (dxz + dyz)/2 − dz² is 0.00, with z along the axis of Vzz; Au2's d orbitals hold 9.77 electrons, and dxy + dx²−y² − (dxz + dyz)/2 − dz² is −0.03, with z along the axis of Vzz. These counts move charge from anions to cations, so they compare only between sites with like neighbours, and to about 0.03 electron. A positive imbalance makes Vzz more positive, but uneven p orbitals, which aren't counted, often outweigh it.", "The isomer shift is against a source in Pt, from the density at the nucleus by a straight line that is fitted to the measured shifts of 12 sites. It misses those by nearly a fifth of their range, so the shift isn't given as a value."]}, "run_times": {"this_property": ["r²SCAN single point with electric field gradients (8 atoms, 2,916 k-points): 70 s on 4 vCPUs (Intel Xeon).", "r²SCAN single point with electric field gradients on a coarser k-mesh as a check (8 atoms, 1,372 k-points): 23 s on 4 vCPUs (Intel Xeon).", "r²SCAN single point (8 atoms, 9×9×9 k-mesh): 33 s on 4 vCPUs (Intel Xeon).", "Together these used 8.4 vCPU-minutes."]}}